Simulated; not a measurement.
{"formula": "MnCoC", "space_group": "P2_1/c", "property": "magnetocrystalline anisotropy and orbital moments", "method": {"name": "r²SCAN with spin–orbit coupling, in the projected form, by second variation, summed by tetrahedra, without the spins' canting", "program": "dft", "known_error": "On 20 ferromagnetic metals in our tests, given their measured structures and orders, it had the measured easy direction for 16 and the anisotropy constant within a factor of two for 10, but another order can reverse its sign. r²SCAN has no unique form for spins that can tilt. On 60 random magnets with small cells, in the DFT code but with smearing, older PAW data and coarser k-meshes, the spin–orbit part in its multicollinear form, which we trust less, differed from the projected form's by a median of 21%, and had the other sign for 6."}, "notes": ["The anisotropy field is 2K/M, the magnetic hardness is √(K/μ₀M²), and the bound on the energy product is for a coercivity as large as that field.", "The anisotropy is for 0 K, and includes the dipolar energy. We haven't tested the orbital moments against measurements.", "The remaining notes are on the crystal's structure and ground state.", "r²SCAN puts the magnetic metals Cr, Fe and Co too low in energy beside many of their compounds, so one that has been made can seem unstable, most of all where that element is among its competing phases.", "r²SCAN can give a metal moments that are too large, or that the real one lacks, and can choose the wrong order."], "values": {"anisotropy_constant_MJ_per_m3": 0.077, "anisotropy_energy_meV_per_magnetic_atom": 0.007, "easy_axis": "b", "hard_axis": "[−0.35 0 1]", "direction_is_clear_of_the_k_point_error": true, "anisotropy_field_T": 0.14, "magnetic_hardness_parameter": 0.22, "bound_on_the_energy_product_kJ_per_m3": 139, "spin_magnetisation_T": 1.42, "orbital_moments_μB": {"spins along b": {"Mn": 0.014, "Co": 0.036}, "spins along [1 0 0.29]": {"Mn": 0.021, "Co": 0.039}}}, "structure": {"cell": {"a": 4.821, "b": 4.408, "c": 5.492, "beta": 91.29}, "sites": [["Mn", "4e", 0.0869, 0.2534, 0.3805], ["Co", "4e", 0.4153, 0.739, 0.3793], ["C", "4e", 0.259, 0.5106, 0.6386]], "relaxed_in": "r²SCAN", "starting_structure": "a calculated one from the Alexandria database"}, "ground_state": {"method": "r²SCAN", "program": "dft", "energy_above_hull_meV_per_atom": 219, "magnetic_order": "ferromagnetic"}, "notes_on_the_results": {"notes": ["Spin–orbit coupling is added to the collinear state by second variation. In r²SCAN the spin moments within atomic spheres are Mn 2.53, Co 0.96, C −0.17 μB. The magnetic atoms are taken to be those of Mn and Co.", "The easiest direction is b. Spins along [1 0 0.29] cost 0.0070 meV per magnetic atom more, and along [−0.35 0 1], the hardest, 0.0503. The barrier between the first two is K = 0.077 MJ/m³, to within about 0.015 from the k-points and how they are summed.", "In meV per magnetic atom, the energy along [1 0 0.29] less that along b is made of −0.0094 from spin–orbit coupling in second variation with smearing, +0.0027 from removing the smearing and +0.0136 from the dipolar fields between the atoms (without a sample's shape). Half the change in each element's spin–orbit energy is Mn +0.0075, Co −0.0168, C +0.0002. That splits what two elements cause together equally between them, and would add up to the first part if second order were exact.", "Orbital moments are means over a site's atoms, projected on orthogonalised (Löwdin) atomic orbitals, in second variation, and positive where parallel to the atom's spin.", "The dipolar part is summed over the spin density of the run without spin–orbit coupling. It leaves out each atom's field on itself, taking an atom to be all the points that lie nearest to it. With touching spheres as the atoms, it would be +0.0129 meV per magnetic atom, in place of +0.0136.", "In its projected form, r²SCAN sees the spin density only along the direction that is being tested, so a tilt of the spins away from that direction has no exchange field. Symmetry lets the spins cant when they lie along some of these directions. The projected form leaves out the energy of that canting, which can exceed the whole anisotropy, and reverse its sign.", "The finest k-mesh has 2,880 points. The directions' energies are summed on it by tetrahedra, which have no smearing but converge more slowly with the k-mesh. The density, the spin and orbital moments and the elements' shares have a Gaussian smearing of 0.1 eV. The PAW data and the cutoff, of 561 eV, are the defaults of the DFT code."]}, "run_times": {"this_property": ["r²SCAN single point (12 atoms, 360 k-points, spin-polarised): 40 s on 8 vCPUs (Intel Xeon).", "NumPy and SciPy, dipolar sum over the spin density: 6 s on 8 vCPUs (Intel Xeon).", "r²SCAN single point with force-theorem magnetic anisotropy, continued from the converged state (12 atoms, 360 k-points, 2,880-point k-mesh for the non-self-consistent bands, spin-polarised): 8.3 min on 8 vCPUs (Intel Xeon).", "Together these used 72 vCPU-minutes."]}}